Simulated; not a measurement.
{"formula": "Rb2TcBr6", "space_group": "Fm-3m", "property": "Bader charges", "method": {"name": "r²SCAN+rVV10, with Bader's analysis of the density", "program": "our DFT code", "known_error": "In our tests on over 100 crystals, our DFT code's and VASP's mean charges of an element differed by 0.01 e in the median, and by about 0.3 e at most, in perchlorates, where our DFT code's match a calculation with all the electrons."}, "notes": ["A Bader charge is not an oxidation state: in a salt it's usually smaller, and in an alloy it also counts how the atoms share the space.", "Our own script averages the atoms' charges, and gives any maximum of the density on a bond between two like atoms of a non-metal or metalloid to those atoms.", "The remaining notes are on the crystal's structure and ground state.", "Without a U, the gap in r²SCAN+rVV10 of a compound with moments on an open d shell can be several times too narrow.", "r²SCAN+rVV10 can choose the wrong magnetic order, or give one to a crystal that really has none."], "values": {"mean_charges_e": {"Rb": 0.87, "Tc": 1.43, "Br": -0.53}, "mean_basin_volumes_Å3": {"Rb": 28.0, "Tc": 13.7, "Br": 35.3}}, "structure": {"cell": {"a": 10.409}, "sites": [["Rb", "8c", 0.25, 0.25, 0.25], ["Tc", "4a", 0, 0, 0], ["Br", "24e", 0.242, 0, 0]], "relaxed_in": "r²SCAN+rVV10", "starting_structure": "a calculated one, made by putting other elements into a structure from the Materials Project or the Crystallography Open Database and relaxing it with the learned potential PET-OMat"}, "ground_state": {"method": "r²SCAN+rVV10", "program": "our DFT code", "energy_above_hull_meV_per_atom": 0, "magnetic_order": "antiferromagnetic"}, "run_times": {"this_property": ["Our DFT code, r²SCAN+rVV10 single point with Bader charges (18 atoms, 64 k-points, spin-polarised): 25 s on 16 vCPUs (Intel Xeon)."]}}